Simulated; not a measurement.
{"conductor": "Nb (bcc)", "space_group": "Im-3m (229)", "shape": "a free-standing (111) film", "atoms_in_the_bare_cut's_repeat": "Nb19", "nominal_thickness_nm_at_r²SCAN's_lattice": 1.82, "series": ["The (111) films of Nb (bcc)", "Conductors' bare films of about 1.8 nm in thickness"], "about": "The ballistic conductance counts the channels that are open along the current, with the atoms at rest. It's the most that this perfect periodic structure could pass, with ideal contacts, and isn't a resistivity: a real line conducts far less once it's longer than a mean free path, and roughness can scatter its surface's states most.", "method": "Plane-wave PAW DFT in VASP, in r²SCAN, PBEsol, RPBE and PBEsol+SOC, at 450 eV, with the datasets Nb_pv, about 15 Å of vacuum and no dipole correction. The structure is r²SCAN's, and in PBEsol and RPBE it's scaled evenly to that method's own bulk volume, without being relaxed again. PBEsol+SOC adds spin–orbit coupling to PBEsol's converged potential, without further self-consistency. The self-consistent run, which gives the work function, has a Gaussian smearing of 0.06 eV, and k-points that span 60 Å or more. In its fixed potential we took the bands and their slopes at 44 k-points in r²SCAN. Our own script then continued each level linearly across its cell of that mesh, found the chemical potential at 300 K, and averaged the number of open channels over the electrons' energies. The bulk's values are calculated likewise, along the same direction. The nominal thickness is that of a layer that holds the conductor's atoms at the bulk's mean volume for an atom. The excess energy is at 0 K, over as much of the bulk crystal as its atoms make. 1 fΩ m² is 10⁻¹⁵ Ω m², and one quantum is 77.5 µS.", "structure_found_by": "It's a flat cut through the crystal. It keeps r²SCAN's bulk lattice along its plane, in the shortest repeat. PBEsol relaxed all its atoms, both as cut and from a shaken start with no symmetry. The shaken one ended no lower, to within 7 meV, so r²SCAN then relaxed the other. Longer repeats and other packings weren't searched, so it needn't be the lowest form, and a real film might reconstruct or break up. r²SCAN's relaxation has 0.1 eV of smearing, and k-points that span 40 Å or more. With those it also tried a start with parallel moments and one with mixed signs. The cell is 0.018 eV lower with moments, so it was relaxed again with them, and the other methods start from those. Each method's final run also started from larger moments, whose state is taken, with no further relaxation, if it's over 3 meV lower. Another magnetic order may be lower still.", "tests": "Our sums gave free electrons' exact conductance within 1% in one, two and three dimensions, but they can miscount at a node or a small gap, usually upwards, unless the mesh there is very fine. Several metals' bulk conductances are within about 1% of those that a second code, our DFT code, gave by another method, and CoSi's and CuAl2's within 3%. A finer mesh moved most tested bulks' by at most about 1%. In seven films, of Cu, Ru, Mo, NiAl, MoP, CoSi and NbAs, a cutoff of 600 eV, 5 Å more vacuum, denser k-points or a finer mesh for the bands moved r²SCAN's conductance by at most 1.1%, its excess energy by 0.4% and its work function by 0.03 eV (0.7%). ", "lab_check": "The conductance hasn't been checked against measurements. The work functions missed our check, on 24 clean faces of ten elements, in films of 1.5 nm or more, against Derry, Kern and Worth's recommended values (as arXiv:1902.07811 quotes them). On average r²SCAN's were 0.28 eV (5.9%) off, PBEsol's 0.20 eV (4.2%) and RPBE's 0.41 eV (8.7%), mostly too low, where our mark was 5%. Their changes between faces were 38 to 43% off, against a mark of 35%, though about 89% had the right sign.", "doubts": ["Some of these results are doubtful; see the notes after them."], "results": {"r²SCAN": {"ballistic_conductance_along": {"[10-1]": {"in_quanta_of_2e2_over_h_per_nm_of_width": 14.0, "per_area_of_the_cross_section_per_fOhm_m2": 0.595, "the_bulk's_per_fOhm_m2": 1.85, "over_the_bulk's": 0.322, "quanta_with_the_chemical_potential_shifted_by_eV": {"-0.2": 19.0, "-0.1": 16.5, "+0.1": 13.8, "+0.2": 12.5}, "percent_in_the_up_spin": 51}, "[1-21]": {"in_quanta_of_2e2_over_h_per_nm_of_width": 14.0, "per_area_of_the_cross_section_per_fOhm_m2": 0.596, "the_bulk's_per_fOhm_m2": 1.86, "over_the_bulk's": 0.321, "quanta_with_the_chemical_potential_shifted_by_eV": {"-0.2": 19.0, "-0.1": 16.4, "+0.1": 13.8, "+0.2": 12.5}, "percent_in_the_up_spin": 50}}, "density_of_states_at_the_chemical_potential_per_eV_and_atom_of_the_conductor": 1.22, "the_bulk's_density_of_states": 1.43, "work_function_eV": 3.8, "excess_energy_eV_per_atom": 0.311, "excess_energy_per_nominal_surface_J_m2": 2.48, "moments_in_the_atoms'_spheres_muB": {"least": -0.21, "most": 0.64, "sum": 1.48}}, "PBEsol": {"lengths_scaled_by": 0.9894, "ballistic_conductance_along": {"[10-1]": {"in_quanta_of_2e2_over_h_per_nm_of_width": 15.0, "per_area_of_the_cross_section_per_fOhm_m2": 0.644, "the_bulk's_per_fOhm_m2": 1.91, "over_the_bulk's": 0.337, "quanta_with_the_chemical_potential_shifted_by_eV": {"-0.2": 20.4, "-0.1": 17.5, "+0.1": 14.4, "+0.2": 13.1}}, "[1-21]": {"in_quanta_of_2e2_over_h_per_nm_of_width": 15.2, "per_area_of_the_cross_section_per_fOhm_m2": 0.652, "the_bulk's_per_fOhm_m2": 1.93, "over_the_bulk's": 0.339, "quanta_with_the_chemical_potential_shifted_by_eV": {"-0.2": 20.3, "-0.1": 17.4, "+0.1": 14.4, "+0.2": 13.0}}}, "density_of_states_at_the_chemical_potential_per_eV_and_atom_of_the_conductor": 1.37, "the_bulk's_density_of_states": 1.44, "work_function_eV": 3.91, "excess_energy_eV_per_atom": 0.321, "excess_energy_per_nominal_surface_J_m2": 2.61, "moments_in_the_atoms'_spheres_muB": "none"}, "RPBE": {"lengths_scaled_by": 1.0061, "ballistic_conductance_along": {"[10-1]": {"in_quanta_of_2e2_over_h_per_nm_of_width": 15.1, "per_area_of_the_cross_section_per_fOhm_m2": 0.64, "the_bulk's_per_fOhm_m2": 1.83, "over_the_bulk's": 0.349, "quanta_with_the_chemical_potential_shifted_by_eV": {"-0.2": 20.3, "-0.1": 16.9, "+0.1": 14.0, "+0.2": 13.3}}, "[1-21]": {"in_quanta_of_2e2_over_h_per_nm_of_width": 15.1, "per_area_of_the_cross_section_per_fOhm_m2": 0.639, "the_bulk's_per_fOhm_m2": 1.85, "over_the_bulk's": 0.346, "quanta_with_the_chemical_potential_shifted_by_eV": {"-0.2": 20.3, "-0.1": 16.8, "+0.1": 13.9, "+0.2": 13.2}}}, "density_of_states_at_the_chemical_potential_per_eV_and_atom_of_the_conductor": 1.59, "the_bulk's_density_of_states": 1.55, "work_function_eV": 3.66, "excess_energy_eV_per_atom": 0.278, "excess_energy_per_nominal_surface_J_m2": 2.19, "moments_in_the_atoms'_spheres_muB": "none"}, "PBEsol+SOC": {"lengths_scaled_by": 0.9894, "ballistic_conductance_along": {"[10-1]": {"in_quanta_of_2e2_over_h_per_nm_of_width": 14.7, "per_area_of_the_cross_section_per_fOhm_m2": 0.631, "the_bulk's_per_fOhm_m2": 1.91, "over_the_bulk's": 0.33, "quanta_with_the_chemical_potential_shifted_by_eV": {"-0.2": 20.0, "-0.1": 17.0, "+0.1": 14.2, "+0.2": 13.0}}, "[1-21]": {"in_quanta_of_2e2_over_h_per_nm_of_width": 14.8, "per_area_of_the_cross_section_per_fOhm_m2": 0.637, "the_bulk's_per_fOhm_m2": 1.92, "over_the_bulk's": 0.331, "quanta_with_the_chemical_potential_shifted_by_eV": {"-0.2": 19.9, "-0.1": 16.9, "+0.1": 14.1, "+0.2": 12.8}}}, "density_of_states_at_the_chemical_potential_per_eV_and_atom_of_the_conductor": 1.37, "the_bulk's_density_of_states": 1.45}}, "agreement_on_the_conductance_per_area": {"[10-1]": {"range_across_methods_as_percent_of_their_mean": 8, "it_is": "below the bulk's in every method"}, "[1-21]": {"range_across_methods_as_percent_of_their_mean": 9, "it_is": "below the bulk's in every method"}}, "inside_the_film": {"about": "In r²SCAN. The shares of the conductance along [10-1] weigh each state by its projections on the atoms' spheres, which favour d orbitals.", "layers": 19, "spacings_of_the_top_layers_in_the_bulk_and_here_A": [[0.958, 0.709], [0.958, 0.819], [0.958, 1.074]], "percent_of_the_conductance_by_layer_from_the_top": [["Nb", 4.8], ["Nb", 4.7], ["Nb", 3.5], ["Nb", 4.6], ["Nb", 4.6], ["Nb", 5.3], ["Nb", 6.3], ["Nb", 6.3], ["Nb", 6.7], ["Nb", 6.6], ["Nb", 6.7], ["Nb", 6.3], ["Nb", 6.3], ["Nb", 5.3], ["Nb", 4.6], ["Nb", 4.6], ["Nb", 3.5], ["Nb", 4.7], ["Nb", 4.8]]}, "structure_in_r²SCAN": {"repeat_A": [[4.695, 0.0, 0.0], [2.3475, 4.066, 0.0]], "currents'_directions": {"[10-1]": [1.0, 0.0, 0.0], "[1-21]": [0.0, -1.0, 0.0]}, "atoms_A": [["Nb", 0.0, 0.0, 7.862], ["Nb", 4.695, 2.711, 8.572], ["Nb", 2.347, 1.355, 9.39], ["Nb", 0.0, 0.0, 10.464], ["Nb", 4.695, 2.711, 11.363], ["Nb", 2.347, 1.355, 12.318], ["Nb", 0.0, 0.0, 13.288], ["Nb", 4.695, 2.711, 14.221], ["Nb", 2.347, 1.355, 15.174], ["Nb", 0.0, 0.0, 16.15], ["Nb", 4.695, 2.711, 17.126], ["Nb", 2.347, 1.355, 18.079], ["Nb", 0.0, 0.0, 19.012], ["Nb", 4.695, 2.711, 19.982], ["Nb", 2.347, 1.355, 20.937], ["Nb", 0.0, 0.0, 21.836], ["Nb", 4.695, 2.711, 22.91], ["Nb", 2.347, 1.355, 23.728], ["Nb", 0.0, 0.0, 24.438]], "their_moments_muB": [0.6, 0.2, -0.2, 0.05, -0.07, 0.0, -0.01, -0.01, 0.04, 0.04, 0.04, -0.01, -0.01, 0.0, -0.07, 0.05, -0.2, 0.2, 0.6]}, "notes_on_the_results": {"doubts": ["It has moments in r²SCAN, unlike the bulk in these runs. r²SCAN tends to overestimate a metal's moments, so they may be too large or spurious.", "The methods differ by over half on the largest moment, which is part of their spread."]}, "run_times": ["r²SCAN relaxation of a bulk crystal, in VASP, 2 runs (1 atoms): 17 to 34 s each on 16 vCPUs (AMD EPYC).", "r²SCAN bands of a bulk crystal, in VASP (1 atoms): 292 s on 16 vCPUs (Intel Xeon).", "PBEsol relaxation of a bulk crystal, in VASP, 2 runs (1 atoms): 4 to 11 s each on 16 vCPUs (AMD EPYC).", "PBEsol bands of a bulk crystal, in VASP (1 atoms): 96 s on 16 vCPUs (AMD EPYC).", "RPBE relaxation of a bulk crystal, in VASP, 2 runs (1 atoms): 6 to 15 s each on 16 vCPUs (AMD EPYC, Intel Xeon).", "RPBE bands of a bulk crystal, in VASP (1 atoms): 129 s on 16 vCPUs (AMD EPYC).", "PBEsol bands with spin–orbit coupling of a bulk crystal, in VASP (1 atoms): 426 s on 16 vCPUs (AMD EPYC).", "PBEsol relaxation of a film, in VASP, 2 runs (19 atoms): 3,061 to 3,986 s each on 16 vCPUs (Intel Xeon).", "r²SCAN relaxation of a film, in VASP, 2 runs (19 atoms): 4,350 to 10,126 s each on 16 vCPUs (AMD EPYC).", "r²SCAN single point of a film, in VASP, 3 runs (19 atoms): 5,835 to 13,380 s each on 16 vCPUs (AMD EPYC, Intel Xeon).", "r²SCAN bands of a film, in VASP (19 atoms): 16,798 s on 16 vCPUs (Intel Xeon).", "r²SCAN single point of a bulk crystal, in VASP (1 atoms): 42 s on 16 vCPUs (AMD EPYC).", "PBEsol bands of a film, in VASP (19 atoms): 3,588 s on 16 vCPUs (AMD EPYC).", "PBEsol single point of a film, in VASP (19 atoms): 1,344 s on 16 vCPUs (AMD EPYC).", "PBEsol single point of a bulk crystal, in VASP (1 atoms): 18 s on 16 vCPUs (AMD EPYC).", "RPBE bands of a film, in VASP (19 atoms): 2,851 s on 16 vCPUs (AMD EPYC).", "RPBE single point of a film, in VASP (19 atoms): 1,214 s on 16 vCPUs (Intel Xeon).", "RPBE single point of a bulk crystal, in VASP (1 atoms): 16 s on 16 vCPUs (AMD EPYC).", "PBEsol bands with spin–orbit coupling of a film, in VASP (19 atoms): 3,487 s on 16 vCPUs (AMD EPYC)."]}